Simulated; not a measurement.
{"formula": "CuAuSeS3", "space_group": "P2_1/m", "property": "orbital make-up of the electronic states", "method": {"name": "r²SCAN, with Löwdin's projections of the states", "program": "our DFT code", "known_error": "In our tests on 61 crystals, our DFT code and VASP agreed within 0.05 eV on a centre and 1 point on a share nine times in ten, but another choice of orbitals often changes a share by 10 to 60% of itself, and typically moves a centre by 0.1 eV, or by 0.3 for an early metal's d and 0.7 for a metal's p."}, "notes": ["Our DFT code projects the states on free atoms' orbitals, made orthogonal by Löwdin's method, and our own script averages over energy, so counts and shares are approximate.", "A shell's centre is the mean energy of the middle 80% of its filled states, over all its element's atoms, and its marks are the means around their 10% and 90% points. Its count includes its share of the bonds, so a formally empty shell has one too.", "Energies are from the valence-band top, and states are counted down to −12 eV, or −17 for Se 4p and S 3p. A shell may have gaps between its marks, so its centre is a mean and needn't be a level. Weight in a distant band can pull a mark far out, and the centre too.", "The shares of the highest filled and the lowest empty state are means over any states that are degenerate with them. Those within 0.3 eV can differ, since a flatter band nearby can outweigh that state.", "The rest of the states lies in shells that aren't named, such as most elements' outer s, or in no orbital, as between the atoms. Most metals' empty p shells aren't projected on, so their neighbours' counts and shares take in part of that weight.", "These states are calculated without spin–orbit coupling, which would split Au 5d and Se 4p.", "The remaining notes are on the crystal's structure and ground state.", "r²SCAN puts Cu's and Ag's filled d levels too high, so such a compound's gap is typically 0.6 to 1.1 eV too narrow, and can close."], "values": {"filled_shells": {"Cu 3d": {"electrons_per_atom": 9.7, "centre_eV": -2.09, "lower_mark_eV": -3.7, "upper_mark_eV": -0.8}, "Au 5d": {"electrons_per_atom": 9.3, "centre_eV": -4.75, "lower_mark_eV": -6.5, "upper_mark_eV": -2.8}, "Se 4p": {"electrons_per_atom": 4.6, "centre_eV": -2.85, "lower_mark_eV": -6.2, "upper_mark_eV": -0.6}, "S 3p": {"electrons_per_atom": 4.3, "centre_eV": -4.32, "lower_mark_eV": -8.4, "upper_mark_eV": -1.0}}, "shares_within_0.3_eV_of_the_valence_band_top_percent": {"S 3p": 43, "Se 4p": 27, "Cu 3d": 23, "Au 5d": 2, "the rest": 5}, "shares_within_0.3_eV_of_the_conduction_band_bottom_percent": {"S 3p": 37, "Se 4p": 26, "Au 5d": 21, "Cu 3d": 7, "the rest": 9}, "shares_of_the_highest_filled_state_percent": {"S 3p": 42, "Se 4p": 30, "Cu 3d": 21, "Au 5d": 2, "the rest": 5}, "shares_of_the_lowest_empty_state_percent": {"S 3p": 36, "Se 4p": 22, "Au 5d": 21, "Cu 3d": 12, "the rest": 9}}, "structure": {"cell": {"a": 4.621, "b": 6.937, "c": 7.746, "beta": 96.67}, "sites": [["Cu", "2e", 0.4333, 0.25, 0.3497], ["Au", "2a", 0, 0, 0], ["Se", "2e", 0.6463, 0.25, 0.0762], ["S", "2e", 0.5919, 0.25, 0.6392], ["S", "4f", 0.1271, 0.5137, 0.3071]], "relaxed_in": "r²SCAN", "starting_structure": "a calculated one from the Open Quantum Materials Database"}, "ground_state": {"method": "r²SCAN", "program": "our DFT code", "energy_above_hull_meV_per_atom": 47, "magnetic_order": "none"}, "run_times": {"this_property": ["Our DFT code, r²SCAN single point with density of states (12 atoms, 140 k-points, 768-point k-mesh for the density of states): 38 s on 16 vCPUs (AMD EPYC)."]}}